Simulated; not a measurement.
{"formula": "MgAuAl2", "space_group": "Cmcm", "property": "orbital make-up of the electronic states", "method": {"name": "r²SCAN, with Löwdin's projections of the states", "program": "our DFT code", "known_error": "In our tests on 61 crystals, our DFT code and VASP agreed within 0.05 eV on a centre and 1 point on a share nine times in ten, but another choice of orbitals often changes a share by 10 to 60% of itself, and typically moves a centre by 0.1 eV, or by 0.3 for an early metal's d and 0.7 for a metal's p."}, "notes": ["Our DFT code projects the states on free atoms' orbitals, made orthogonal by Löwdin's method, and our own script averages over energy, so counts and shares are approximate.", "A shell's centre is the mean energy of the middle 80% of its filled states, over all its element's atoms, and its marks are the means around their 10% and 90% points. Its count includes its share of the bonds, so a formally empty shell has one too.", "Energies are from the Fermi level, and states are counted down to −12 eV, or −17 for Al 3p. A shell may have gaps between its marks, so its centre is a mean and needn't be a level. Weight in a distant band can pull a mark far out, and the centre too.", "Densities of states are of both spins, and are converged to about 5%, except beside narrow peaks and in dips. Those at the Fermi level are averaged over about 0.1 eV, so beside a steep edge they take in its tail.", "The rest of the states lies in shells that aren't named, such as most elements' outer s, or in no orbital, as between the atoms. Most metals' empty p shells aren't projected on, so their neighbours' counts and shares take in part of that weight.", "These states are calculated without spin–orbit coupling, which would split Au 5d."], "structure": {"cell": {"a": 4.11, "b": 9.387, "c": 7.439}, "sites": [["Mg", "4c", 0, 0.0698, 0.25], ["Au", "4c", 0, 0.7832, 0.25], ["Al", "8f", 0, 0.36, 0.0514]], "relaxed_in": "r²SCAN", "starting_structure": "a calculated one from the Alexandria database"}, "values": {"filled_shells": {"Au 5d": {"electrons_per_atom": 9.6, "centre_eV": -6.23, "lower_mark_eV": -7.1, "upper_mark_eV": -4.9}, "Al 3p": {"electrons_per_atom": 2.6, "centre_eV": -3.65, "lower_mark_eV": -7.8, "upper_mark_eV": -0.7}}, "states_at_the_fermi_level_per_eV_per_atom": 0.31, "mean_states_per_eV_per_atom_in_ranges_from_the_fermi_level": {"−1.5 to 0 eV": 0.32, "−0.3 to 0 eV": 0.3, "0 to 0.3 eV": 0.25, "0 to 1.5 eV": 0.21}, "shares_at_the_fermi_level_percent": {"Al 3p": 56, "Au 5d": 5, "the rest": 39}, "states_at_the_fermi_level_per_eV_per_atom_of_its_element": {"Au 5d": 0.066, "Al 3p": 0.35}}, "ground_state": {"method": "r²SCAN", "program": "our DFT code", "energy_above_hull_meV_per_atom": 0, "magnetic_order": "none"}, "notes_on_the_results": {"notes": ["Within 1.5 eV of the Fermi level the density of states, per eV and atom and averaged over about 0.1 eV, is highest (0.39) at the lower end of that range. Within 1.5 eV of the Fermi level it is lowest (0.11) at +0.95 eV."]}, "run_times": {"this_property": ["Our DFT code, r²SCAN single point with density of states (8 atoms, 500 k-points, 2,601-point k-mesh for the density of states): 16 s on 16 vCPUs (AMD EPYC)."]}}